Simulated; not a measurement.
{"material": "amorphous Ti₅₈Ca₂₄Si₁₂W₆", "nominal_atomic_percent": {"Ca": 24.0, "Si": 12.0, "Ti": 58.0, "W": 6.0}, "how_its_cells_were_made": "The learned potential PET-MAD-S 1.6 cooled 6 melts of about 100 atoms (starting temperature 1800 to 2100 K) at 20 to 24 K/ps, with its pressure corrected to DFT's, to 45% of their starting temperature, and then to 300 K in a few ps. VASP, in r²SCAN at one k-point, without spin, then relaxed each glass's atoms and volume at 0 K. So fast a quench leaves more disorder than a real glass has, and the composition may really crystallise or unmix.", "caution": "Some of these results are doubtful; see the notes after them.", "cell": "Number 5 of 6. One cell's values scatter about the glass's.", "atoms_in_the_cell": {"Ca": 24, "Si": 12, "Ti": 58, "W": 6}, "structure": {"method": "A learned potential's quench, relaxed in r²SCAN by VASP.", "cubic_cell_side_angstrom": 13.014, "positions_angstrom": {"Ca": [[9.08, 7.62, 1.19], [1.02, 7.49, 7.15], [10.02, 4.36, 11.83], [6.5, 6.73, 11.5], [10.52, 6.02, 7.84], [6.79, 7.85, 8.16], [4.68, 4.54, 7.3], [12.45, 4.23, 4.97], [6.85, 2.45, 12.4], [7.23, 9.15, 4.27], [9.58, 8.74, 10.53], [3.99, 3.67, 11.24], [9.53, 9.95, 6.72], [3.36, 6.81, 9.47], [1.18, 3.83, 8.09], [11.54, 7.73, 4.46], [0.45, 3.56, 11.69], [12.47, 6.14, 1.3], [9.63, 3.74, 2.56], [2.78, 6.26, 0.06], [12.79, 7.13, 10.72], [7.79, 5.58, 5.18], [6.12, 5.08, 1.71], [7.65, 3.89, 9.17]], "Si": [[9.81, 3.38, 6.49], [1.06, 12.17, 11.61], [1.57, 9.28, 9.62], [12.97, 1.2, 8.59], [10.21, 11.96, 11.07], [8.58, 11.9, 3.93], [11.6, 1.49, 3.7], [11.73, 9.1, 12.99], [1.65, 7.09, 2.96], [6.36, 10.68, 7.53], [2.66, 2.92, 0.81], [12.92, 12.36, 6.75]], "Ti": [[4.97, 1.44, 6.25], [7.81, 0.99, 2.06], [9.08, 1.44, 4.65], [12.28, 10.46, 10.58], [2.52, 5.81, 5.11], [4.36, 7.26, 3.45], [3.98, 8.9, 11.7], [6.66, 0.6, 8.52], [10.91, 12.38, 5.14], [12.0, 11.8, 0.18], [5.37, 0.06, 10.82], [10.83, 2.54, 8.87], [2.77, 2.81, 4.89], [0.72, 2.66, 2.59], [12.91, 12.42, 2.58], [7.31, 12.64, 6.13], [0.83, 1.01, 0.33], [4.35, 1.82, 8.89], [10.78, 10.44, 2.65], [12.62, 10.03, 7.77], [2.17, 0.96, 7.16], [9.89, 1.03, 12.61], [4.24, 12.3, 7.93], [2.62, 0.67, 2.36], [7.23, 11.2, 1.68], [2.37, 8.86, 4.67], [4.84, 11.05, 12.81], [11.61, 1.77, 1.05], [7.73, 12.34, 12.09], [12.13, 0.7, 10.95], [5.76, 8.72, 1.1], [5.33, 0.18, 1.23], [0.86, 0.58, 4.76], [2.1, 11.07, 6.45], [3.0, 8.89, 1.44], [4.51, 2.41, 2.68], [2.06, 1.01, 10.04], [1.02, 11.81, 8.99], [9.5, 10.56, 0.15], [2.18, 11.47, 0.86], [8.93, 0.96, 10.14], [10.11, 12.8, 2.08], [3.23, 11.34, 10.46], [4.63, 10.62, 5.56], [5.72, 10.41, 10.03], [3.34, 0.69, 12.44], [7.35, 2.52, 6.52], [1.3, 9.58, 12.25], [6.06, 12.67, 3.77], [6.56, 2.44, 4.05], [4.64, 10.46, 2.81], [12.94, 10.57, 4.75], [2.75, 4.7, 2.7], [8.24, 11.52, 9.29], [4.31, 7.64, 6.07], [11.04, 12.44, 8.57], [3.8, 9.59, 8.1], [0.43, 9.52, 2.12]], "W": [[3.56, 0.02, 4.82], [7.05, 9.83, 12.2], [4.71, 4.61, 4.34], [9.21, 0.97, 7.47], [11.68, 1.52, 6.4], [2.2, 11.14, 3.54]]}}, "density": {"method": "The volume that VASP's r²SCAN gave after the learned potential's quench.", "known_error": "Against 31 measured amorphous metals it was 3% high on average, and its root-mean-square error in a change was 9%.", "g_per_cm3": 3.9}, "resistivity": {"method": "Calculated by the Kubo–Greenwood formula, in r²SCAN without spin, by our plane-wave PAW DFT code, at 500 eV on a shifted 3×3×3 mesh. The formula's delta function is broadened to a half-width of 0.1 eV at 1/e of its height. The conductivity is averaged over the axes. The structure is VASP's relaxed one, with no thermal motion, so the temperature enters only by the Fermi function. Spin–orbit coupling, localisation beyond the cell, and a real sample's impurities, voids and surfaces are left out.", "known_error": "It narrowly missed our bar on 93 measured amorphous metals with under 40% of Mn, Fe and Co. It was about 10% low on average, and the root-mean-square error of the logarithm was 26% (32% among films), against 53% for one constant. By a split made afterwards, the 71 that are based on transition metals give 21% against 28%, with 83% of clearly different pairs in the right order, where our bar is 85%. All ten that measure over 300 µΩ cm came out at 0.4 to 0.7 of that. Only one of the 93 held nitrogen, and none was a boride or phosphide of an early transition metal.", "at_300_k_microohm_cm": 225.0, "at_other_broadenings_microohm_cm": {"0.05 eV": 228.0, "0.2 eV": 217.0, "0.4 eV": 212.0}, "notes_on_the_results": {"cautions": ["The ten checked alloys that were calculated at over 200 µΩ cm came out at 0.5 to 1.4 of their measured values, and mostly too low."]}}, "density_of_states": {"method": "Our sums over the same levels, in r²SCAN without spin, by our plane-wave PAW DFT code, each broadened by exp(−x²/s²) with s = 0.15 eV, and counting both spins.", "known_error": "It wasn't checked against measurements. A measured Sommerfeld coefficient is larger than the bare one, by the electrons' coupling to vibrations and spins.", "at_the_fermi_level_per_ev_and_atom": 1.1}, "notes_on_the_results": {"caution": ["Some or all of this alloy's cells have partly unmixed, into domains about as wide as a cell. So the values can depend on the cell's size, and needn't be a uniform glass's."]}, "run_times": ["r²SCAN ground state and Kubo–Greenwood sums in our DFT code (100 atoms): 363 s on 16 vCPUs (AMD EPYC)."]}